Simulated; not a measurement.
{"formula": "Sr2Rh3Ir", "space_group": "R-3m", "property": "magnetic ground state among collinear orders", "method": {"name": "r²SCAN", "program": "dft", "known_error": "On metals with no moment on V to Ni or in an f shell in our tests, it told rightly whether a magnet has a net moment or is an antiferromagnet in 4 of 7, gave moments to 7 of 18 that have no magnetic order, and made weak magnets' moments several times too large. Its competing phases and elements may have used one too. Put on one zero, their energies agreed within 0.13 meV per atom in nine of ten, but about one magnetic run in fifty ended in another state."}, "notes": ["The moments are spins alone, and a site's is that within a sphere whose radius is about 0.4 of its atom's shortest bond.", "The values with spin–orbit coupling rest on a further run, with no atom moved and the spins started along c. All the others leave it out.", "The magnetic orders were compared without spin–orbit coupling, which is strong on Ir, and can change which is lowest."], "caution": "Some of these results are doubtful; see the notes after them.", "values": {"magnetic_order": "ferromagnetic", "kind_of_order_is_decided_in_this_method": false, "net_moment_μB_per_formula_unit": 0.86, "magnetisation_T": 0.088, "site_moments_μB": {"Rh": 0.2, "Ir": 0.34}, "spin_polarisation_at_fermi_level_percent": -19, "with_spin_orbit": {"sizes_of_spin_moments_μB": {"Rh": 0.12, "Ir": 0.24}, "net_spin_moment_μB_per_formula_unit": 0.56}, "without_it_on_the_same_k_points": {"sizes_of_spin_moments_μB": {"Rh": 0.19, "Ir": 0.35}, "net_spin_moment_μB_per_formula_unit": 0.86}, "list_of_orders": [{"order": "parallel spins", "energy_meV_per_magnetic_atom": 0}, {"order": "no moments", "energy_meV_per_magnetic_atom": 3.3}]}, "structure": {"cell": {"a": 5.49, "c": 13.092}, "sites": [["Sr", "6c", 0, 0, 0.3744], ["Rh", "9d", 0.5, 0, 0.5], ["Ir", "3a", 0, 0, 0]], "relaxed_in": "r²SCAN", "starting_structure": "a calculated one from the Alexandria database"}, "ground_state": {"method": "r²SCAN", "program": "dft", "energy_above_hull_meV_per_atom": 7}, "notes_on_the_results": {"notes": ["By their coarse meshes of k-points, the list's energies can be several meV off.", "The polarisation is averaged over about 0.1 eV, and is negative since it favours the minority spin.", "The magnetic order is undecided, since the lowest states are too close to rank with confidence. One of them has no moments, and the values are for another. DFT often gives a metal weak moments that the real one lacks, so this one's may not be real.", "This is the lowest state found from eight collinear starts. The list's distances and energies, per Rh or Ir atom, are from rougher runs with fewer k-points, on the structure relaxed from parallel spins. With the full k-points, and relaxed only where that promised a gain, the best other state lies 3.8 meV per Rh or Ir atom higher."]}}